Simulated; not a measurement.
{"formula": "MoB2", "space_group": "R-3m", "property": "shifts of the vibrations at Γ with pressure", "method": {"name": "harmonic modes at Γ, from force constants by perturbation theory in r²SCAN, in cells with 2% less and more volume, with the shape and atoms relaxed", "program": "The DFT code, with our own scripts for the modes and their slopes", "known_error": "In our only test on a metal, Sb, the slope was nearly twice the measured one, while in 14 insulators without moments, half of 62 measured slopes, all under 10 cm⁻¹ per GPa, were met within 0.4."}, "notes": ["A Grüneisen parameter is −d ln ν/d ln V, and a slope is that times the frequency over the bulk modulus, both at zero pressure and 0 K.", "In our tests, two codes' Grüneisen parameters differed by up to 0.15 for lines above 170 cm⁻¹, and mostly by up to 0.4 for those from 90 to 150, and none under 90 was compared.", "The k-points can move a metal's low modes far: in our tests a denser mesh raised one by half in one metal, and made a large imaginary one real in another."], "caution": "Some of these results are doubtful; see the notes after them.", "structure": {"cell": {"a": 3.014, "c": 20.861}, "sites": [["Mo", "6c", 0, 0, 0.0755], ["B", "6c", 0, 0, 0.1816], ["B", "6c", 0, 0, 0.3322]], "relaxed_in": "r²SCAN", "starting_structure": "a calculated one from the Materials Project"}, "values": {"highest_mode_slope_cm-1_per_GPa": 4.7, "highest_mode_gruneisen_parameter": 1.59, "least_gruneisen_parameter_of_modes_from_50_cm-1": 1.12, "modes": [{"frequency_cm-1": 192, "symmetry": "Eg", "allowed_in": "Raman", "gruneisen_parameter": 1.47, "slope_cm-1_per_GPa": 0.9, "kinetic_energy_and_motion": "Mo 100%"}, {"frequency_cm-1": 274, "symmetry": "A1g", "allowed_in": "Raman", "gruneisen_parameter": 1.89, "slope_cm-1_per_GPa": 1.7, "kinetic_energy_and_motion": "Mo 100%"}, {"frequency_cm-1": 373, "symmetry": "Eu", "allowed_in": "infrared", "gruneisen_parameter": 1.39, "slope_cm-1_per_GPa": 1.7, "kinetic_energy_and_motion": "B 96%"}, {"frequency_cm-1": 478, "symmetry": "Eu", "allowed_in": "infrared", "gruneisen_parameter": 1.41, "slope_cm-1_per_GPa": 2.2, "kinetic_energy_and_motion": "B 86%"}, {"frequency_cm-1": 528, "symmetry": "A1g", "allowed_in": "Raman", "gruneisen_parameter": 1.12, "slope_cm-1_per_GPa": 1.9, "kinetic_energy_and_motion": "B 100%"}, {"frequency_cm-1": 533, "symmetry": "A2u", "allowed_in": "infrared", "gruneisen_parameter": 1.88, "slope_cm-1_per_GPa": 3.2, "kinetic_energy_and_motion": "B 84%, Mo 16%"}, {"frequency_cm-1": 626, "symmetry": "Eg", "allowed_in": "Raman", "gruneisen_parameter": 1.75, "slope_cm-1_per_GPa": 3.5, "kinetic_energy_and_motion": "B 100%; stretches B–B"}, {"frequency_cm-1": 650, "symmetry": "A2u", "allowed_in": "infrared", "gruneisen_parameter": 1.41, "slope_cm-1_per_GPa": 3.0, "kinetic_energy_and_motion": "B 98%"}, {"frequency_cm-1": 703, "symmetry": "A1g", "allowed_in": "Raman", "gruneisen_parameter": 1.41, "slope_cm-1_per_GPa": 3.2, "kinetic_energy_and_motion": "B 100%"}, {"frequency_cm-1": 912, "symmetry": "Eg", "allowed_in": "Raman", "gruneisen_parameter": 1.59, "slope_cm-1_per_GPa": 4.7, "kinetic_energy_and_motion": "B 100%; stretches B–B"}], "bulk_modulus_GPa": 309, "percent_change_of_axes_for_1_percent_of_volume": {"a": 0.37, "c": 0.26}}, "measured": ["Measured: bulk modulus 314 GPa (powder, synchrotron XRD in diamond anvil cell to 24.1 GPa).", "Measured: bulk modulus 299 GPa (powder, synchrotron XRD in a diamond anvil cell)."], "ground_state": {"method": "r²SCAN", "program": "dft", "energy_above_hull_meV_per_atom": 0, "magnetic_order": "none"}, "notes_on_the_results": {"notes": ["If it's really a metal, free electrons largely hide the infrared lines.", "A separate calculation of its harmonic spectrum, by frozen waves, found no imaginary mode at its own wavevectors."]}, "run_times": {"this_property": ["r²SCAN relaxation in a fixed cell, 5 runs (6 atoms, 2,000 k-points): from 4 s (1 step) to 12 s (3 steps) on 16 vCPUs (AMD EPYC), summing to 37 s.", "r²SCAN DFPT Γ-point phonons with their ground state, 3 runs (6 atoms, 2,000 k-points): 2.3 to 2.7 min each on 16 vCPUs (AMD EPYC), summing to 7.5 min.", "Together these used 2.2 vCPU-hours."]}}